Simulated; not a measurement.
{"material": "amorphous SiO₂/largely crystalline HfO₂ with an oxide layer of 75% Sm and 25% Ta", "family": "dipole layers between amorphous silica and largely crystalline hafnia", "design": {"dopant": "Sm", "codopant": "Ta", "share": 25}, "added_cations_1e14_per_cm2": {"Sm": 5.44, "Ta": 1.81}, "method": "Learned potentials made this structure. NEP89 quenched the two films, and PET-MAD relaxed them, and then, with every mass set to 25 u, melted the middle of the stack at 5000 K, held it at 3200 K for 4.5 ps, cooled it to 1400 K in 9 ps and then to 100 K, and relaxed it. r²SCAN in our DFT code at 500 eV (PAW, Γ point, dipole correction) then relaxed it for up to 12 steps, towards 0.12 eV/Å. Atoms tagged 0 stayed where the potentials put them, and those tagged 2 moved as one body. The undoped stacks' and crystalline oxides' values were calculated beforehand in our DFT code, with the same PAW files. A threshold shift is the vacuum step of a blank, which is the same stack with a layer of HfO₂, less this stack's. The learned potential is poor for open 4f shells, so it melted Y in place of Sm, and only the DFT relaxation tells the two apart. There Sm is trivalent, with its 4f electrons held in the core, so their levels are left out of the gap.", "check_against_measurements": "This method missed its check: for six elements, differences between mean shifts were 0.32 V off, where 0.25 was allowed and predicting no change gives 0.44. That supports a large change's direction, and not its size. The other quantities are unchecked. No measured shift was compared for Sm.", "limits": "There is no silicon channel, gate metal or fixed charge, and the layer was put at the interface by hand. The potentials have no explicit long-range electrostatics. PET-MAD's energies favour large dipoles more than r²SCAN's do, so it probably exaggerates differences between layers. The slab's free faces can set its gap. The melt's height is fixed by an assumed volume for each oxide, which the added thickness mostly repeats.", "note": "This is one small glass. Its step scatters from glass to glass by 0.6 to 1.2 V, depending on the layer, so only the mean of many is a prediction. A state's shares are as our DFT code divides it among the atoms, and another division would give other shares.", "caution": "Some of these results are doubtful; see the notes after them.", "zero_of_the_shifts": "The blank only adds HfO₂ to HfO₂, which should shift nothing, yet its vacuum step lies 0.26 ± 0.05 V from that of the stack with no layer, for an unknown cause. So the zero of these shifts is unsure by about that much, and those from the blank were mostly more negative than the measured ones.", "threshold_shift_of_all_cells_V": {"mean": -0.351, "standard_error": 0.07, "cells": 128, "mean_from_the_stack_with_no_layer": -0.087}, "r2SCAN": {"vacuum_step_hafnia_less_silica_eV": -2.013, "slab_gap_eV": 3.516, "highest_filled_state_shares": {"O": 0.95, "Si": 0.04, "Hf": 0.0, "Sm": 0.0, "Ta": 0.0}, "lowest_empty_state_shares": {"O": 0.34, "Si": 0.0, "Hf": 0.09, "Sm": 0.02, "Ta": 0.55}, "threshold_shift_V": 1.063, "largest_force_left_eV_per_angstrom": 0.087, "dopants": {"Sm": {"effective_coordination_number": 5.22, "oxygen_bond_angstrom": 2.324, "share_of_its_oxygens_on_Si": 0.38, "share_of_its_oxygens_on_Hf": 0.58}, "Ta": {"effective_coordination_number": 5.39, "oxygen_bond_angstrom": 1.975, "share_of_its_oxygens_on_Si": 0.0, "share_of_its_oxygens_on_Hf": 0.82}}, "Si_O_Si_bridges": 43, "oxygens_on_one_Si": 10, "O_O_bonds": 0}, "structure_from_the_learned_potentials": {"cell_angstrom": [10.5, 10.5, 29.0], "elements": "O O O O Si O O Si O O O Si O O Si O O Si O O O O O O O O O O Si O Si O Si O O Si O Si O O O O Si O Si O O Si O O Si Si Si O O Si O O O O O Si Si O Si Si O Si Si Si O O O O O O O O O O Hf Hf Hf Hf Hf O Hf O O Hf Hf O O O O O O O O Hf O O O Hf Hf O Hf O O Hf Hf O Hf O O Hf O O O O O O Hf O O Hf Hf Hf O O Hf Hf Hf O Hf O O O O O O O O O Sm O O O O Sm Sm O Sm O O O O O O Ta Ta Sm O Sm O O", "tags": "0100001010110000100011001011011001110111011010101010100011111110001101102121212122212111221212222211221212211112222121111221121121112222111112211111111111111111111111", "positions_angstrom": [[1.927, 1.31, 7.462], [0.156, 6.689, 11.891], [3.949, 4.829, 5.691], [0.362, 1.265, 5.341], [1.901, 1.433, 5.829], [4.692, 8.739, 5.207], [5.408, 6.621, 11.578], [2.369, 4.428, 5.821], [1.19, 0.981, 12.069], [0.579, 6.617, 7.265], [9.544, 3.548, 11.604], [4.358, 6.788, 12.827], [9.398, 4.539, 7.042], [5.057, 4.369, 7.892], [8.849, 8.543, 5.886], [2.846, 0.21, 5.315], [2.286, 9.492, 13.905], [0.757, 1.27, 8.578], [10.086, 7.746, 5.165], [2.122, 8.178, 5.686], [1.408, 8.824, 11.325], [7.938, 5.352, 14.617], [7.41, 8.107, 5.254], [7.438, 3.297, 8.267], [4.966, 2.398, 9.48], [5.612, 6.641, 6.5], [4.835, 7.938, 9.378], [4.504, 8.378, 13.249], [5.364, 5.053, 6.461], [1.458, 4.353, 11.564], [5.54, 2.552, 11.034], [6.166, 9.104, 7.325], [8.04, 3.655, 6.79], [2.816, 6.462, 12.379], [0.046, 4.997, 9.384], [8.471, 8.421, 9.048], [9.86, 1.13, 7.774], [1.842, 10.351, 11.096], [6.624, 1.27, 11.204], [0.614, 2.542, 9.597], [2.357, 2.89, 5.267], [9.815, 8.153, 9.886], [1.367, 5.766, 12.432], [6.804, 4.389, 5.98], [0.207, 3.818, 10.532], [1.598, 4.3, 7.276], [7.939, 9.941, 9.454], [5.981, 8.136, 6.017], [9.539, 9.169, 12.374], [1.528, 5.65, 5.066], [6.628, 10.388, 10.347], [9.491, 1.085, 6.187], [5.984, 3.577, 8.973], [8.904, 10.156, 5.735], [3.611, 9.394, 7.513], [0.962, 7.053, 5.747], [4.481, 2.73, 12.194], [3.406, 10.374, 11.698], [7.341, 7.347, 9.62], [1.384, 0.131, 9.568], [6.363, 3.939, 10.551], [10.395, 8.227, 11.398], [5.996, 7.677, 10.507], [8.875, 8.168, 7.461], [4.966, 9.235, 8.404], [0.256, 5.11, 7.78], [2.901, 2.256, 15.594], [3.728, 9.771, 13.202], [3.306, 9.262, 5.913], [1.645, 9.352, 15.377], [5.372, 10.473, 9.316], [8.444, 2.309, 5.967], [2.536, 6.607, 23.872], [3.809, 2.988, 18.689], [2.532, 1.358, 23.875], [6.121, 8.035, 19.575], [6.034, 9.047, 23.93], [8.076, 2.938, 18.425], [4.281, 1.397, 21.92], [2.492, 5.106, 16.521], [9.535, 5.236, 22.4], [4.285, 2.65, 23.505], [0.786, 7.899, 23.502], [9.662, 4.263, 18.405], [7.783, 7.9, 23.502], [9.308, 0.289, 20.201], [0.803, 7.073, 19.847], [9.512, 8.0, 20.026], [7.784, 1.4, 21.92], [0.785, 2.649, 23.503], [2.408, 4.454, 18.45], [2.535, 9.048, 23.934], [0.844, 5.381, 13.965], [0.786, 4.121, 22.114], [0.78, 1.398, 21.918], [2.535, 3.799, 23.932], [9.533, 6.604, 23.872], [7.782, 6.649, 21.918], [2.721, 7.911, 19.885], [2.789, 9.433, 18.536], [6.033, 6.606, 23.872], [9.535, 3.795, 23.926], [7.992, 8.315, 17.992], [2.537, 10.486, 22.406], [9.465, 9.708, 18.549], [6.034, 1.357, 23.875], [6.034, 5.236, 22.401], [6.135, 5.494, 20.165], [0.686, 5.888, 18.196], [7.867, 6.848, 19.741], [4.391, 1.395, 19.853], [7.784, 9.373, 22.114], [6.034, 10.486, 22.405], [9.535, 9.044, 23.926], [6.035, 3.798, 23.929], [7.6, 1.429, 19.866], [4.282, 6.647, 21.915], [8.535, 1.894, 14.525], [7.383, 0.132, 18.299], [5.682, 2.402, 16.866], [4.343, 8.146, 17.82], [4.284, 4.12, 22.115], [4.284, 7.898, 23.502], [9.534, 5.356, 20.214], [0.603, 2.469, 14.142], [7.785, 2.65, 23.503], [4.333, 1.02, 16.138], [5.749, 3.928, 18.304], [4.284, 9.371, 22.116], [2.413, 5.421, 20.227], [0.724, 6.004, 15.92], [4.504, 6.848, 19.806], [9.536, 10.486, 22.403], [0.788, 9.372, 22.116], [2.535, 5.235, 22.402], [7.784, 4.122, 22.113], [5.998, 0.241, 20.366], [8.176, 5.692, 18.057], [4.308, 5.476, 18.348], [2.745, 0.19, 20.108], [6.12, 10.274, 16.15], [9.535, 1.354, 23.875], [0.784, 6.647, 21.918], [0.835, 8.89, 18.474], [9.94, 0.535, 13.374], [0.299, 10.226, 15.245], [9.706, 0.802, 17.354], [6.355, 7.661, 16.203], [6.331, 9.086, 11.289], [0.759, 2.016, 16.242], [9.371, 3.858, 13.761], [4.503, 0.187, 18.14], [4.386, 6.338, 16.164], [6.011, 2.729, 19.94], [0.879, 3.146, 18.39], [9.499, 7.011, 16.079], [4.298, 0.503, 14.117], [4.651, 5.933, 14.131], [2.575, 10.173, 16.52], [7.744, 6.284, 16.159], [6.197, 9.076, 17.639], [7.71, 1.495, 16.458], [10.037, 4.2, 16.34], [2.68, 2.268, 13.262], [6.192, 5.077, 16.681], [1.746, 7.782, 15.798]]}, "structure_after_r2SCAN": {"cell_angstrom": [10.5, 10.5, 29.0], "elements": "O O O O Si O O Si O O O Si O O Si O O Si O O O O O O O O O O Si O Si O Si O O Si O Si O O O O Si O Si O O Si O O Si Si Si O O Si O O O O O Si Si O Si Si O Si Si Si O O O O O O O O O O Hf Hf Hf Hf Hf O Hf O O Hf Hf O O O O O O O O Hf O O O Hf Hf O Hf O O Hf Hf O Hf O O Hf O O O O O O Hf O O Hf Hf Hf O O Hf Hf Hf O Hf O O O O O O O O O Sm O O O O Sm Sm O Sm O O O O O O Ta Ta Sm O Sm O O", "tags": "0100001010110000100011001011011001110111011010101010100011111110001101102121212122212111221212222211221212211112222121111221121121112222111112211111111111111111111111", "positions_angstrom": [[1.927, 1.31, 7.462], [0.107, 6.49, 11.816], [3.949, 4.829, 5.691], [0.362, 1.265, 5.341], [1.901, 1.433, 5.829], [4.692, 8.739, 5.207], [5.394, 6.512, 11.463], [2.369, 4.428, 5.821], [1.153, 0.792, 11.981], [0.579, 6.617, 7.265], [9.464, 3.46, 11.423], [4.323, 6.62, 12.682], [9.398, 4.539, 7.042], [5.057, 4.369, 7.892], [8.849, 8.543, 5.886], [2.846, 0.21, 5.315], [2.222, 9.265, 13.778], [0.757, 1.27, 8.578], [10.086, 7.746, 5.165], [2.122, 8.178, 5.686], [1.329, 8.655, 11.224], [7.763, 5.356, 14.487], [7.41, 8.107, 5.254], [7.438, 3.297, 8.267], [5.017, 2.336, 9.433], [5.612, 6.641, 6.5], [4.795, 7.933, 9.359], [4.447, 8.186, 13.201], [5.364, 5.053, 6.461], [1.436, 4.191, 11.558], [5.598, 2.476, 10.985], [6.166, 9.104, 7.325], [8.04, 3.655, 6.79], [2.776, 6.354, 12.207], [0.076, 4.98, 9.378], [8.458, 8.344, 9.024], [9.86, 1.13, 7.774], [1.79, 10.17, 10.994], [6.696, 1.207, 11.183], [0.699, 2.514, 9.591], [2.357, 2.89, 5.267], [9.799, 7.937, 9.792], [1.351, 5.639, 12.37], [6.804, 4.389, 5.98], [0.196, 3.768, 10.469], [1.598, 4.3, 7.276], [7.995, 9.865, 9.501], [5.981, 8.136, 6.017], [9.416, 8.898, 12.256], [1.528, 5.65, 5.066], [6.661, 10.316, 10.349], [9.491, 1.085, 6.187], [5.986, 3.561, 8.955], [8.904, 10.156, 5.735], [3.611, 9.394, 7.513], [0.962, 7.053, 5.747], [4.54, 2.604, 12.142], [3.361, 10.14, 11.562], [7.295, 7.295, 9.551], [1.308, 0.036, 9.497], [6.369, 3.895, 10.54], [10.338, 8.018, 11.305], [5.969, 7.624, 10.45], [8.875, 8.168, 7.461], [4.966, 9.235, 8.404], [0.256, 5.11, 7.78], [2.843, 2.144, 15.413], [3.66, 9.585, 13.084], [3.306, 9.262, 5.913], [1.549, 9.171, 15.236], [5.412, 10.446, 9.327], [8.444, 2.309, 5.967], [2.408, 6.467, 23.696], [3.643, 2.836, 18.538], [2.403, 1.218, 23.699], [5.995, 7.898, 19.421], [5.905, 8.907, 23.755], [7.992, 2.774, 18.282], [4.152, 1.257, 21.745], [2.316, 4.885, 16.388], [9.406, 5.096, 22.225], [4.156, 2.51, 23.329], [0.657, 7.759, 23.326], [9.518, 4.129, 18.264], [7.654, 7.76, 23.326], [9.18, 0.127, 20.028], [0.679, 6.951, 19.689], [9.369, 7.851, 19.856], [7.655, 1.26, 21.744], [0.656, 2.509, 23.327], [2.26, 4.303, 18.321], [2.406, 8.908, 23.758], [0.863, 5.27, 13.897], [0.657, 3.981, 21.938], [0.652, 1.258, 21.743], [2.406, 3.658, 23.756], [9.404, 6.464, 23.697], [7.653, 6.509, 21.742], [2.596, 7.783, 19.731], [2.649, 9.3, 18.386], [5.904, 6.466, 23.697], [9.406, 3.655, 23.75], [7.839, 8.13, 17.792], [2.408, 10.346, 22.23], [9.319, 9.524, 18.38], [5.905, 1.217, 23.699], [5.905, 5.096, 22.226], [5.995, 5.361, 19.998], [0.564, 5.761, 18.054], [7.729, 6.703, 19.578], [4.268, 1.255, 19.684], [7.655, 9.232, 21.939], [5.906, 10.346, 22.229], [9.406, 8.904, 23.75], [5.906, 3.658, 23.753], [7.482, 1.271, 19.693], [4.153, 6.507, 21.74], [8.318, 1.792, 14.259], [7.254, -0.05, 18.159], [5.513, 2.303, 16.702], [4.212, 8.029, 17.69], [4.155, 3.98, 21.939], [4.155, 7.758, 23.327], [9.401, 5.21, 20.064], [0.435, 2.346, 14.017], [7.656, 2.51, 23.327], [4.214, 0.87, 15.974], [5.571, 3.799, 18.128], [4.156, 9.23, 21.94], [2.285, 5.299, 20.079], [0.581, 5.865, 15.83], [4.372, 6.713, 19.632], [9.407, 10.346, 22.227], [0.659, 9.232, 21.94], [2.406, 5.095, 22.226], [7.655, 3.982, 21.938], [5.868, 0.103, 20.2], [8.083, 5.572, 17.906], [4.142, 5.342, 18.181], [2.615, 0.053, 19.945], [5.989, 10.15, 15.993], [9.406, 1.214, 23.699], [0.654, 6.507, 21.742], [0.706, 8.733, 18.315], [9.766, 0.362, 13.188], [0.184, 9.996, 15.081], [9.582, 0.589, 17.188], [6.194, 7.59, 16.012], [6.312, 9.009, 11.273], [0.691, 1.867, 16.131], [9.179, 3.782, 13.588], [4.384, 0.051, 17.981], [4.165, 6.255, 15.95], [5.885, 2.581, 19.733], [0.723, 3.017, 18.296], [9.397, 6.922, 15.943], [4.214, 0.318, 13.986], [4.571, 5.661, 13.919], [2.445, 10.056, 16.365], [7.606, 6.244, 16.043], [6.05, 8.949, 17.484], [7.586, 1.38, 16.261], [9.88, 4.088, 16.202], [2.582, 2.264, 13.084], [6.09, 5.008, 16.576], [1.711, 7.611, 15.717]]}, "notes_on_the_results": {"known_limit": "Where our DFT code holds a lanthanide's 4f shell in the core, it uses pslibrary's PAW files with an added f projector. That projector was set by agreement with VASP, so a repeat in VASP isn't wholly independent. "}, "run_times": ["melt and quench of 2 cells with the learned potential PET-MAD, 64 runs (166 atoms): 3,091 to 5,809 s each on 4 vCPUs (AMD EPYC, Intel Xeon).", "r²SCAN relaxation in our DFT code, 128 runs (166 atoms): 147 to 1,119 s each on 16 vCPUs (AMD EPYC, Intel Xeon).", "HSE06 single point in our DFT code, 4 runs (166 atoms): 480 to 665 s each on 16 vCPUs (AMD EPYC)."]}